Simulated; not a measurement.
{"formula": "RhIn", "space_group": "Pm-3m", "property": "optical response and colour of a metal", "method": {"name": "r²SCAN", "program": "dft", "known_error": "In our tests on 21 metals, its reflectance near 633 nm missed the measured one by 4 percentage points in the median, but by 19 to 28 in copper, TiN and AuAl₂, and in an earlier test by 38 in VN."}, "notes": ["The spectrum is that of independent particles, without local fields or spin–orbit coupling. The free electrons' damping isn't calculated, but taken as 0.1 eV. The transitions between bands are smeared by 0.1 eV, and their lifetimes, which would smooth peaks and dips, are left out.", "A reflectance is a flat surface's at normal incidence, and the colour is that of its mirror reflection in daylight. They and ε are means over polarisations. The film is free-standing and has that mean ε, and the sunlight is AM1.5G. The sphere is far smaller than the wavelength, and a value for a range is a mean over photon energy. The dip is the lowest clear local minimum from 390 to 750 nm, and its place is only rough.", "The lowest plasmon is taken as the first energy at which ε₁ rises through zero with an ε₂ under 2, or under 5 if that zero is sharp. The strongest peak of energy loss can lie far higher. Over 8 eV ε₁ often grazes zero, so the plasmon can be many eV wide, and another zero could have counted. Its energy hasn't been tested against measurement."], "values": {"unscreened_plasma_energy_of_free_electrons_eV": 5.06, "lowest_plasmon_eV": 12.87, "interband_onset_eV": null, "reflectance_percent": {"450 nm": 43, "550 nm": 48, "633 nm": 52, "650 nm": 51}, "permittivity_at_633_nm": {"ε1": -0.33, "ε2": 17}, "dip_in_reflectance": {"wavelength_nm": 480, "reflectance_percent": 41}, "interband_ε2": {"0.5 eV": 17, "0.75 eV": 22, "1 eV": 19, "1.25 eV": 17, "1.5 eV": 15, "2 eV": 16, "3 eV": 11, "5 eV": 12}, "plasmonic_quality_−ε1/ε2_at_633_nm": 0.02, "colour_CIELAB": {"L*": 74, "a*": 3, "b*": 5, "C*": 6}, "sunlight_absorbed_by_an_opaque_piece_percent": 47, "daylight_through_a_10_nm_film_percent": 33, "absorption_of_a_small_sphere_in_water_um2_per_um3": {"400 to 700 nm": 19, "700 to 1350 nm": 7.6}, "mean_interband_ε2_from_800_to_2500_nm": 19}, "structure": {"cell": {"a": 3.204}, "sites": [["Rh", "1a", 0, 0, 0], ["In", "1b", 0.5, 0.5, 0.5]], "relaxed_in": "r²SCAN", "starting_structure": "a measured one from the Crystallography Open Database"}, "ground_state": {"method": "r²SCAN", "program": "dft", "energy_above_hull_meV_per_atom": 0, "magnetic_order": "none"}, "notes_on_the_results": {"notes": ["The mean ε₁ first rises through zero at 1.48 eV, but with an ε₂ of 16 that is too damped to count as a plasmon. The lowest zero that is sharp, or has little loss, is the plasmon at 12.87 eV.", "Up to 8 eV, the mean ε₂ of the transitions between bands has local peaks of 22 at 0.7 eV, 12 at 5.1 eV and 13 at 6.7 eV. It is already over 1 at 0.3 eV, the lowest energy that is looked at, so no onset is given. A clear window, in which it stays under 1 just above the plasmon, is looked for only where the plasmon lies under 5 eV.", "Between 0.5 and 5 eV, a small sphere of it in water absorbs with its most prominent peak at 3.72 eV, where its cross-section for each volume is 46 μm² per μm³ and ε is 0.36 + 6.2i. The sphere's plasmon needs ε₁ near −3.5 and a small ε₂."]}, "run_times": {"this_property": ["r²SCAN single point with independent-particle optics (2 atoms, 2,048 k-points, 16 empty bands): 17 s on 4 vCPUs (Intel Xeon)."]}}